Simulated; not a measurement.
{"formula": "C6H6BrCdNO3", "space_group": "P-1", "property": "electric field gradients and quadrupole couplings", "method": {"name": "r²SCAN+rVV10", "program": "dft", "known_error": "In our tests on 74 crystals, 83 quadrupole couplings of various elements lay typically 10% from the measured ones, and within 25% four times in five, though small ones can be far off."}, "notes": ["The gradients are for atoms at rest. Vzz is the tensor's principal value of largest size. A coupling is the size of eQVzz/h, for the isotope's tabulated quadrupole moment Q (Stone, IAEA, INDC(NDS)-0833, 2021). A site's number counts its element's sites in the structure's order.", "Our tests had no ²H, and no ¹⁴N in a molecule. Where water or a CH₃, NH₃ or NH₄ group turns, a measured coupling is an average, and can be far smaller.", "The remaining notes are on the crystal's structure and ground state.", "The gap in r²SCAN+rVV10 is typically 20 to 30% too narrow, by our tests."], "caution": "Some of these results are doubtful; see the notes after them.", "structure": {"cell": {"a": 6.941, "b": 7.99, "c": 8.8, "alpha": 74.05, "beta": 92.03, "gamma": 66.51}, "sites": [["N", "2i", 0.2125, 0.1603, 0.2018], ["H", "2i", 0.1431, 0.2978, 0.3734], ["H", "2i", 0.2928, 0.5952, 0.9436], ["H", "2i", 0.2815, 0.0433, 0.0181], ["H", "2i", 0.3422, 0.3168, 0.8429], ["H", "2i", 0.3486, 0.3775, 0.5287], ["H", "2i", 0.3696, 0.1705, 0.621], ["Cd", "2i", 0.1941, 0.8911, 0.3633], ["C", "2i", 0.1905, 0.306, 0.2564], ["C", "2i", 0.2028, 0.6204, 0.235], ["C", "2i", 0.2215, 0.4637, 0.168], ["C", "2i", 0.267, 0.1652, 0.0565], ["C", "2i", 0.2734, 0.4707, 0.0158], ["C", "2i", 0.2989, 0.3181, 0.9599], ["O", "2i", 0.1876, 0.7769, 0.1428], ["O", "2i", 0.2055, 0.589, 0.3859], ["O", "2i", 0.4346, 0.2587, 0.618], ["Br", "2i", 0.2427, 0.9253, 0.6582]], "relaxed_in": "r²SCAN+rVV10", "starting_structure": "a measured one from the Crystallography Open Database"}, "values": {"sites": {"N": {"Vzz_1e21_V_per_m2": -6.87, "asymmetry": 0.17, "isotope": "14N", "quadrupole_coupling_size_MHz": 3.4, "highest_NQR_line_MHz": 2.69}, "H1": {"Vzz_1e21_V_per_m2": 2.77, "asymmetry": 0.06, "isotope": "2H", "quadrupole_coupling_size_MHz": 0.192, "highest_NQR_line_MHz": 0.147}, "H2": {"Vzz_1e21_V_per_m2": 2.77, "asymmetry": 0.02, "isotope": "2H", "quadrupole_coupling_size_MHz": 0.191, "highest_NQR_line_MHz": 0.144}, "H3": {"Vzz_1e21_V_per_m2": 2.73, "asymmetry": 0.07, "isotope": "2H", "quadrupole_coupling_size_MHz": 0.188, "highest_NQR_line_MHz": 0.145}, "H4": {"Vzz_1e21_V_per_m2": 2.69, "asymmetry": 0.06, "isotope": "2H", "quadrupole_coupling_size_MHz": 0.186, "highest_NQR_line_MHz": 0.142}, "H5": {"Vzz_1e21_V_per_m2": 3.03, "asymmetry": 0.14, "isotope": "2H", "quadrupole_coupling_size_MHz": 0.209, "highest_NQR_line_MHz": 0.164}, "H6": {"Vzz_1e21_V_per_m2": 3.9, "asymmetry": 0.11, "isotope": "2H", "quadrupole_coupling_size_MHz": 0.27, "highest_NQR_line_MHz": 0.21}, "Cd": {"Vzz_1e21_V_per_m2": -4.72, "asymmetry": 0.57}, "C1": {"Vzz_1e21_V_per_m2": 3.14, "asymmetry": 0.69}, "C2": {"Vzz_1e21_V_per_m2": 3.62, "asymmetry": 0.33}, "C3": {"Vzz_1e21_V_per_m2": 2.43, "asymmetry": 0.44}, "C4": {"Vzz_1e21_V_per_m2": 3.35, "asymmetry": 0.82}, "C5": {"Vzz_1e21_V_per_m2": 4.27, "asymmetry": 0.09}, "C6": {"Vzz_1e21_V_per_m2": 3.36, "asymmetry": 0.15}, "O1": {"Vzz_1e21_V_per_m2": -11.5, "asymmetry": 0.51, "isotope": "17O", "quadrupole_coupling_size_MHz": 7.11, "highest_NQR_line_MHz": 2.04}, "O2": {"Vzz_1e21_V_per_m2": 9.99, "asymmetry": 0.91, "isotope": "17O", "quadrupole_coupling_size_MHz": 6.18, "highest_NQR_line_MHz": 1.66}, "O3": {"Vzz_1e21_V_per_m2": -13.3, "asymmetry": 0.8, "isotope": "17O", "quadrupole_coupling_size_MHz": 8.25, "highest_NQR_line_MHz": 2.26}, "Br": {"Vzz_1e21_V_per_m2": -10.8, "asymmetry": 0.57, "Vzz_axis": "at 28° to the line to its nearest atom, an H", "isotope": "79Br", "quadrupole_coupling_size_MHz": 80.5, "highest_NQR_line_MHz": 42.4}}}, "ground_state": {"method": "r²SCAN+rVV10", "program": "dft", "energy_above_hull_meV_per_atom": 164, "magnetic_order": "none"}, "notes_on_the_results": {"notes": ["By Löwdin's projections, Br's p orbital along the axis of Vzz holds 1.93 electrons, and the two across it 1.86 each on average. These counts move charge from anions to cations, so they compare only between sites with like neighbours, and to about 0.03 electron. In our tests an imbalance of under 0.2 electron followed the gradient poorly.", "Where the asymmetry is near 1, Vzz's sign and axis say little."]}, "run_times": {"this_property": ["r²SCAN+rVV10 single point with electric field gradients (36 atoms, 120 k-points): 24 s on 16 vCPUs (AMD EPYC).", "r²SCAN+rVV10 single point (36 atoms, 120 k-points): 28 s on 16 vCPUs (AMD EPYC).", "Together these used 14 vCPU-minutes."]}}